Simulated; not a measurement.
{"step": "SiSiSi* → Si2* + Si*", "face": "Ir(111)", "about": "Part of a survey of atoms and small clusters of C, B, Si and P, some with N or O, which a precursor or co-reactant might leave in the thermal atomic layer deposition of Ir on itself. The slab was cut from the crystal at rev-vdW-DF2's lattice (a = 3.859 Å), and is 11.1 Å thick, with its lowest 67% of atoms held. In rev-vdW-DF2's tests of this slab with Cl, CO and an adatom, a finer k-mesh than the energies' moved an energy of adsorption by up to 0.02 eV (1.0%), a wider cell (where the site was the same) by 0.05 eV (2.3%), and more held layers by 0.06 eV (2.9%), where the percentages are of those energies' mean size.", "method": "Plane-wave PAW DFT in our DFT code. rev-vdW-DF2 made the structures and vibrations, from starts that learned potentials proposed, and r²SCAN+rVV10, optB88-vdW and RPBE are single points on those structures. optB88-vdW is close kin to rev-vdW-DF2, so their agreement shows little, and RPBE has no dispersion, so it binds large fragments too weakly. A star marks what is adsorbed. Each fragment is alone in its cell on a clean face, where a film that grows is crowded and rough. Energies are electronic, with no zero-point energy unless they say so. The slab is Ir96, with its lowest 64 atoms held, in a cell of 1.03 nm² by 25 Å, with a dipole correction. Its k-mesh is 2×2 shifted for structures and 3×3 shifted for energies, which are extrapolated from a Gaussian smearing of 0.2 eV. Each energy had a search for lower electronic states. rev-vdW-DF2's also tested for a magnet, and the other methods have spin only where it found one. Wavenumbers are with the slab held still, so by the reduced mass the stretch of a bond to one of its atoms is too low, by up to about half where that atom is much the lighter. Reactants and products are each at their lowest found, and apart, from runs that aren't among those timed here. Atoms count as bonded within 1.22 times the sum of their covalent radii plus 0.1 Å, and hollows of different stacking aren't told apart.", "search": "The learned potential PET-MAD began 18 scans and 40 guesses with the bonds half made, and refined the lowest, which it also tried at 24 other places. Another learned potential climbed from 32 copies of the lowest tops. DFT tried 1 of the lowest paths, and a lower one may exist. Moves between sites and conformers are taken to be faster than the step. One calculator jumped between all these structures, which is the likely cause of any warning on its trajectory's energy.", "known_errors": ["Against 15 barriers of small molecules on Ru, Rh, Ir and NiAl, derived from measurements (three are those of functionals that match molecular beams, one of them RPBE), the mean absolute error was 0.41 eV (46% of the mean size) in rev-vdW-DF2, 0.50 (55%) in r²SCAN+rVV10, 0.35 (39%) in optB88-vdW and 0.16 (18%) in RPBE. On average rev-vdW-DF2 put the 7 from the gas 0.56 eV (77%) too low, the 5 splittings on the surface 0.29 eV (31%) too low and the 3 recombinations 0.28 eV (22%) too high. In rev-vdW-DF2, 29 differences between them of over 0.2 eV (0.87 on average) were 58% off, and 86% had the right sign. So rev-vdW-DF2 missed our pass mark (0.2 eV and 25%, with differences under 50% off and 85% right in sign). RPBE met it. Trends between faces are barely tested. No measured case had a halogen, a precursor or a large ligand, or was on Mo or a silicide.", "No measured case had B, Si, P, a bare cluster or a C–C scission, and the error in an energy of formation grows with each atom.", "A random 162 steps were searched again on PET-MAD alone, about three times as hard and from another seed. In rev-vdW-DF2 its top was over 0.1 eV lower (about 14% of a typical barrier) in 24, and that much higher in 11. Only 10 of the lower ones were converged saddles that lead to the products, and those were at most 0.5 eV lower.", "As a test of the program alone, VASP made r²SCAN+rVV10 single points on the same structures for 1099 steps of smaller fragments without spin. Its barriers differed from our DFT code's by a mean 0.004 eV (0.6% of their mean size), and by at most 0.03."], "outcome": "The top is a saddle that was converged on DFT's forces, with a negative curvature along its mode. DFT relaxations from its two sides gave the structures before and after it. Those could stop at 0.05 eV/Å, so either may be a shelf and no true minimum.", "top_above_the_reactants_eV": {"rev-vdW-DF2": 0.42, "r²SCAN+rVV10": 0.42, "optB88-vdW": 0.4, "RPBE": 0.39, "range": "0.03 eV, 7% of their mean size (0.02 eV without RPBE)"}, "rates": {"about": "By transition-state theory, at kT/h over the highest in free energy of the top and the two sides, with no tunnelling, diffusion or count of equivalent paths. Where two fragments meet, a constant is per site, and is to be multiplied by both coverages. The adsorbate's atoms vibrate harmonically on a rigid slab, with imaginary modes and those under 50 cm⁻¹ raised to that, which understates the entropy of what is loosely bound.", "°C": [200, 300, 400], "forward": {"rev-vdW-DF2_zero_point_change_to_the_top_eV": -0.01, "rev-vdW-DF2_prefactor_over_the_top_at_300_°C_per_s": "4.8e+12", "log10_rate_constant_per_s": {"rev-vdW-DF2": [8.3, 9.0, 9.6], "r²SCAN+rVV10": [8.3, 9.1, 9.6], "optB88-vdW": [8.5, 9.2, 9.8], "RPBE": [8.6, 9.3, 9.8], "range": [0.3, 0.3, 0.2], "range_without_RPBE": [0.2, 0.2, 0.2]}}}, "in_rev-vdW-DF2": {"apart": {"SiSiSi*": "Si to 3 Ir (×3)", "Si*": "Si to 3 Ir"}, "along_the_path": {"before": {"eV_against_the_top_on_the_structures_mesh": -0.42, "parting_Si2–Si3_Å": 2.82, "bonded": "Si to 3 Ir (×3)"}, "top": {"eV_against_the_top_on_the_structures_mesh": 0.0, "parting_Si2–Si3_Å": 3.94, "bonded": "Si to 3 Ir (×3)"}, "after": {"eV_against_the_top_on_the_structures_mesh": -0.54, "parting_Si2–Si3_Å": 4.67, "bonded": "Si to 3 Ir (×3)"}}, "at_the_top": {"bonds_to_the_slab_Å": {"Si1–Ir(s)": [2.29, 2.53, 2.58], "Si2–Ir(s)": [2.3, 2.53, 2.6], "Si3–Ir(s)": [2.36, 2.37, 2.37]}, "own_bonds_Å": {"Si1–Si2": 2.35}, "bader_charge_e": 2.37, "bader_charges_e": {"Si1": 0.72, "Si2": 0.69, "Si3": 0.95}, "work_function_eV": {"clean": 5.75, "with_it": 5.28}, "d_band_centre_of_the_bonded_atoms_when_clean_eV": -2.13, "largest_move_of_a_slab_atom_Å": 0.15, "wavenumbers_cm-1": "61i 111 148 211 214 302 318 343 405", "structure_Å": "Si1 0.00 0.00 1.94; Si2 -2.09 1.09 1.95; Si3 -3.10 4.88 1.76; Ir(s) 1.09 -0.66 0.03; Ir(s) -0.34 1.75 0.15; Ir(s) -1.74 -0.66 0.15; Ir(s) -3.16 1.75 0.02; Ir(s) -1.65 4.08 0.07; Ir(s) -3.08 6.51 0.05; Ir(s) -4.53 4.07 0.06"}}, "notes": ["Si2* has no energy, as it relaxed to 2 Si*."], "doubts": ["Some of these results are doubtful; see the notes after them."], "notes_on_the_results": {"doubts": ["SiSiSi* has Si and Si 2.86 Å apart, well beyond a single bond, so they're neighbours with at most a weak bond, and parting them may be no more than a hop."]}, "run_times": ["a search for a fragment's poses with the learned potential PET-MAD (99 atoms): 561 s on 16 vCPUs (AMD EPYC).", "a search for a step's saddles with the learned potential PET-MAD (99 atoms): 756 s on 16 vCPUs (Intel Xeon).", "rev-vdW-DF2 search for a saddle and its ends in our DFT code, with the learned potential PET-MAD choosing the steps, 3 runs (99 atoms): 247 to 782 s each on 16 vCPUs (AMD EPYC).", "rev-vdW-DF2 relaxation of a slab in our DFT code (96 atoms): 58 s on 16 vCPUs (AMD EPYC).", "rev-vdW-DF2 single point on a slab in our DFT code, with a search for lower electronic states, 3 runs (96 to 99 atoms): 31 to 832 s each on 16 vCPUs (AMD EPYC, Intel Xeon).", "r²SCAN+rVV10 single point on a slab in our DFT code, with a search for lower electronic states, 2 runs (96 to 99 atoms): 200 to 210 s each on 16 vCPUs (AMD EPYC).", "optB88-vdW single point on a slab in our DFT code, with a search for lower electronic states, 2 runs (96 to 99 atoms): 49 to 92 s each on 16 vCPUs (AMD EPYC).", "RPBE single point on a slab in our DFT code, with a search for lower electronic states, 2 runs (96 to 99 atoms): 59 to 99 s each on 16 vCPUs (AMD EPYC, Intel Xeon).", "searches for saddles and their ends with a learned potential, and not DFT (99 atoms): 9 s on one shared H100.", "rev-vdW-DF2 force constants of an adsorbate by finite differences in our DFT code (99 atoms): 406 s on 16 vCPUs (AMD EPYC)."]}